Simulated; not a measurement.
{"subject": "A step of wet etching: the Si–Si bond of Si(OH)₂F–SiH₃, attacked in water by HF, with 3 further water molecules", "context": "The cluster is a free molecule that stands for one site of silicon, with no lattice to hold it. The etchant is met in dilute HF. Clusters and etchants are crossed systematically, so this needn't be a workable etch, and one step's rate isn't a film's etch rate.", "cluster_smiles": "O[Si:1](O)(F)[SiH3:2]", "etchant_smiles": "[FH:3]", "numbered_atoms": "1 is the centre, 2 leaves it, and 3 or an atom like it attacks. Protons on N, O, S and halogens are free to move, so the names are of the starting forms.", "total_charge": 0, "method": {"search": "A learned potential (OrbMol-v2), with a correction for the solvent that we fitted to DFT, searched at random for the complexes, intermediates and saddles, with protons passing directly or by way of the other molecules. It kept only paths on which the named etchant breaks the named bond, though a water may bind the centre too, and which leave the cluster's other bonds whole. So an attack by another of the molecules, on another bond or on a capping group may be faster. Most of that search ran on a quicker network that we taught to copy the potential, which then refined the lowest. All structures are closed shells, so no path by way of radicals, or of the solid's own electrons and holes, was searched.", "structures_and_vibrations": "B3LYP-D4 in PySCF, in a C-PCM continuum of water with SMD's radii (but at least 2 Å for metals), then converged the lowest candidates, followed each saddle downhill to both its ends by relaxations in short steps, and gave the vibrations, by differences of its forces. Its basis is def2-SVP on H to F, and def2-TZVP on heavier atoms without the main groups' f functions, with diffuse functions on N, chalcogens and halogens. Every structure, vibration and energy here is from DFT or beyond. ", "energies": "Final energies are single points by PySCF, in the def2-TZVPD basis with density fitting, in SMD's continuum of water at 25 °C, with SMD18's radii for Br and I and at least 2 Å for each metal. Elements past Kr have def2's scalar-relativistic core potentials, and there is no other relativity, no spin–orbit coupling and no counterpoise correction. The second continuum is C-PCM, with 1.2 times the van der Waals radii (1.32 Å for H, and at least 2.4 Å for metals) and no surface tensions. The values in a vacuum are on the same structures. There most ions with two or more negative charges don't bind their last electrons, which only the basis holds in. CCSD(T) is a composite estimate of its basis limit in a vacuum, with ωB97M-V's solvation energy added: Hartree–Fock in quadruple zeta, MP2's correlation extrapolated from triple and quadruple zeta (both by PySCF), and Psi4's DLPNO-CCSD(T) less its local MP2 in triple zeta, with its normal cut-offs, but for a tight one on pairs and looser ones on triples. The bases are jun-cc-pV(n+d)Z for H, B to F and Al to Cl, cc-pwCVnZ for the d block, and aug-cc-pwCVnZ less its highest diffuse shell for the heavier p block, with core potentials from Cu on. The d block's outer cores and the heavier p block's d shells are correlated, and other cores are frozen. On 14 small reactions of ours, the local approximation was 0.014 eV (0.6% of their mean size) from canonical CCSD(T) on average, and at most 0.04 eV (3%), and bound every complex a little too weakly.", "charges_and_bond_orders": "Charges, Wiberg's bond orders (both in intrinsic atomic orbitals) and frontier levels are ωB97M-V's in SMD. Atoms are numbered by their lines in that point's own structure, and angles are in degrees.", "free_energies": "A free energy adds to each method's energy the zero-point and thermal terms of a rigid rotor and harmonic oscillator, with Grimme's free-rotor entropy for soft modes, at 1 mol/L. Each state is the lowest arrangement that was found for it, with no symmetry number or entropy of conformers, so values are for one bond. Changes of conformer and of hydrogen bonds, the moves of protons away from an intermediate's centre or within the reactants' and products' complexes, and a metal's uptake of water are all taken to be fast.", "barriers_and_rates": "The barrier is the largest rise in free energy along the path, from the separate reactants, their complex, or any intermediate that is reached before that rise's top. B3LYP-D4, with estimated thermal terms, judges which minima off the path are so reached. But where such a minimum seemed deep enough to raise the barrier, and its way in lay within about 30 kJ/mol of that top, ωB97M-V at 25 °C settles it for all methods. Every method's barrier is along the path that is lowest by ωB97M-V, which needn't be its own lowest. Rates are Eyring's, with no tunnelling or recrossing. The continuum is that of pure water at 25 °C at every temperature, which is a rough stand-in for a hot or concentrated bath, and its own entropy is counted in the energy. Bringing molecules together costs a gas's entropy here, so a barrier from the separate reactants probably grows too fast with temperature, by roughly 15 kJ/mol in 100 K, and these rates give no reliable activation energy."}, "known_errors": "These calculations missed their check against measurements, in every method. On 31 measured rates of molecules in water, ωB97M-V's barriers are 13 kJ/mol (17%) off on average, which is over a hundredfold in rate. It orders 49 of 53 clearly different pairs of molecules' rates rightly, but its differences are about as far off as the measured ones are large. Against 19 etch rates of Si, Ge and their compounds, each taken as one site's barrier, it's 27 kJ/mol (30%) off, and orders only 16 of 21 clear pairs rightly, so it doesn't predict selectivities. Its 22 activation energies are 30 kJ/mol (51%) too low on average. No molecule tested an oxidation, fluoride's attack on Si, or any bond of Si or Ge but Si–O, and nothing tested HfO₂, ZrO₂, a low-k film or any III–V compound but AlN. For Si–Si and Si–H bonds, ωB97M-V's barriers are 4 kJ/mol (5%) off on average against five etch rates of silicon, in baths with no oxidant. In our own tests, three new searches in place of the one, with an earlier and less thorough way of following them up, moved 102 barriers by 4 kJ/mol (6%) on average, 13 of them by over 10, and by at most 26. Converging and vibrating the structures again in a triple-zeta basis on every atom moved 21 smaller cases' barriers by 1.2 kJ/mol (1.4%) on average, and by at most 4. The forces leave out the grid's response. Adding it, on a finer grid, moved 34 structures' free energies by 0.3 kJ/mol on average (0.4% of a typical barrier), and by at most 3.", "separate_reactants": {"about": "The zero of every level is the cluster alone at 1 mol/L, and the etchant together with its waters at 1 mol/L, each in the continuum.", "cluster": {"centre": "Si2", "centre's_charge": 1.6, "centre's_neighbours": [{"atoms": "Si2–Si5", "group": "SiH₃, which leaves", "length_ang": 2.335, "bond_order": 0.92, "charge": 0.32}, {"atoms": "Si2–O1", "group": "OH", "length_ang": 1.631, "bond_order": 0.79, "charge": -0.91, "hydrogen_bonds_accepted": 0, "angle_from_the_leaving_atom": 110}, {"atoms": "Si2–O3", "group": "OH", "length_ang": 1.639, "bond_order": 0.76, "charge": -0.91, "hydrogen_bonds_accepted": 0, "angle_from_the_leaving_atom": 116}, {"atoms": "Si2–F4", "group": "F", "length_ang": 1.628, "bond_order": 0.6, "charge": -0.59, "hydrogen_bonds_accepted": 0, "angle_from_the_leaving_atom": 108}], "highest_filled_eV": -10.541, "lowest_empty_eV": 0.741}, "etchant_with_its_waters": {"molecules": "HF + 3 H₂O", "highest_filled_eV": -11.694}}, "mechanism": "associative: the centre takes a new group, and the bond breaks afterwards", "lowest_path_found": [{"point": "the reactants' complex", "molecules": "Si₂H₅O₂F + HF + 3 H₂O", "free_energy_at_25_C_kJ_per_mol": {"ωB97M-V": 18.7, "PBE0-D3(BJ)": 12.4, "r²SCAN-D4": 8.3, "LC-ωPBE-D3(BJ)": 17.5, "CCSD(T)": 24.6, "ωB97M-V in C-PCM": 25.0}, "energy_without_thermal_terms_by_ωB97M-V_kJ_per_mol": -36.4, "centre": "Si2", "centre's_charge": 1.59, "centre's_neighbours": [{"atoms": "Si2–Si5", "group": "SiH₃, which leaves", "length_ang": 2.338, "bond_order": 0.91, "charge": 0.3}, {"atoms": "Si2–O1", "group": "OH", "length_ang": 1.634, "bond_order": 0.78, "charge": -0.93, "hydrogen_bonds_accepted": 0, "angle_from_the_leaving_atom": 114}, {"atoms": "Si2–O3", "group": "OH", "length_ang": 1.635, "bond_order": 0.78, "charge": -0.91, "hydrogen_bonds_accepted": 1, "angle_from_the_leaving_atom": 110}, {"atoms": "Si2–F4", "group": "F", "length_ang": 1.625, "bond_order": 0.6, "charge": -0.59, "hydrogen_bonds_accepted": 0, "angle_from_the_leaving_atom": 108}]}, {"point": "saddle 1", "what": "Between the two ends of its descents, Si2–F6 forms, H15 moves from F6 to O8 and H16 moves from O8 to O7.", "unstable_mode_per_cm": "151i", "that_mode_mostly_changes": ["Si2–F6", "F6–H15"], "free_energy_at_25_C_kJ_per_mol": {"ωB97M-V": 35.2, "PBE0-D3(BJ)": 35.6, "r²SCAN-D4": 28.6, "LC-ωPBE-D3(BJ)": 36.0, "CCSD(T)": 46.3, "ωB97M-V in C-PCM": 43.3}, "energy_without_thermal_terms_by_ωB97M-V_kJ_per_mol": -21.5, "centre": "Si2", "centre's_charge": 1.59, "centre's_neighbours": [{"atoms": "Si2–Si5", "group": "SiH₃, which leaves", "length_ang": 2.332, "bond_order": 0.9, "charge": 0.3}, {"atoms": "Si2–O1", "group": "OH", "length_ang": 1.65, "bond_order": 0.75, "charge": -0.91, "hydrogen_bonds_accepted": 0, "angle_from_the_leaving_atom": 119}, {"atoms": "Si2–O3", "group": "OH", "length_ang": 1.663, "bond_order": 0.7, "charge": -0.88, "hydrogen_bonds_accepted": 1, "angle_from_the_leaving_atom": 118}, {"atoms": "Si2–F4", "group": "F", "length_ang": 1.649, "bond_order": 0.56, "charge": -0.62, "hydrogen_bonds_accepted": 0, "angle_from_the_leaving_atom": 103}, {"atoms": "Si2–F6", "group": "F", "length_ang": 2.274, "bond_order": 0.17, "charge": -0.64, "hydrogen_bonds_accepted": 1, "angle_from_the_leaving_atom": 78}], "other_changing_bonds": [{"atoms": "F6–H15", "length_ang": 1.273, "bond_order": 0.3}, {"atoms": "O7–H16", "length_ang": 1.492, "bond_order": 0.21}, {"atoms": "O8–H15", "length_ang": 1.101, "bond_order": 0.53}, {"atoms": "O8–H16", "length_ang": 1.042, "bond_order": 0.62}]}, {"point": "intermediate 1", "what": "an adduct", "molecules": "Si₂H₅O₂F₂⁻ + H₃O⁺ + 2 H₂O", "free_energy_at_25_C_kJ_per_mol": {"ωB97M-V": 23.0, "PBE0-D3(BJ)": 24.7, "r²SCAN-D4": 15.9, "LC-ωPBE-D3(BJ)": 27.2, "CCSD(T)": 31.3, "ωB97M-V in C-PCM": 31.1}, "energy_without_thermal_terms_by_ωB97M-V_kJ_per_mol": -47.9, "centre": "Si2", "centre's_charge": 1.59, "centre's_neighbours": [{"atoms": "Si2–Si5", "group": "SiH₃, which leaves", "length_ang": 2.348, "bond_order": 0.89, "charge": 0.29}, {"atoms": "Si2–O1", "group": "OH", "length_ang": 1.705, "bond_order": 0.65, "charge": -0.85, "hydrogen_bonds_accepted": 1, "angle_from_the_leaving_atom": 122}, {"atoms": "Si2–O3", "group": "OH", "length_ang": 1.691, "bond_order": 0.68, "charge": -0.88, "hydrogen_bonds_accepted": 1, "angle_from_the_leaving_atom": 123}, {"atoms": "Si2–F4", "group": "F", "length_ang": 1.734, "bond_order": 0.47, "charge": -0.66, "hydrogen_bonds_accepted": 0, "angle_from_the_leaving_atom": 93}, {"atoms": "Si2–F6", "group": "F", "length_ang": 1.749, "bond_order": 0.44, "charge": -0.63, "hydrogen_bonds_accepted": 1, "angle_from_the_leaving_atom": 88}]}, {"point": "saddle 2", "what": "Between the two ends of its descents, Si2–Si5 breaks, H11 moves from O3 to Si5, H19 moves from O7 to O9 and H20 moves from O9 to O3.", "unstable_mode_per_cm": "168i", "that_mode_mostly_changes": ["Si5–H11", "Si2–Si5"], "free_energy_at_25_C_kJ_per_mol": {"ωB97M-V": 81.6, "PBE0-D3(BJ)": 82.9, "r²SCAN-D4": 76.5, "LC-ωPBE-D3(BJ)": 101.8, "CCSD(T)": 92.7, "ωB97M-V in C-PCM": 91.3}, "energy_without_thermal_terms_by_ωB97M-V_kJ_per_mol": 30.5, "centre": "Si2", "centre's_charge": 2.0, "centre's_neighbours": [{"atoms": "Si2–Si5", "group": "SiH₃, which leaves", "length_ang": 3.275, "bond_order": 0.18, "charge": -0.27}, {"atoms": "Si2–O1", "group": "OH", "length_ang": 1.632, "bond_order": 0.75, "charge": -0.87, "hydrogen_bonds_accepted": 1, "angle_from_the_leaving_atom": 78}, {"atoms": "Si2–O3", "group": "OH", "length_ang": 1.632, "bond_order": 0.75, "charge": -0.88, "hydrogen_bonds_accepted": 1, "angle_from_the_leaving_atom": 77}, {"atoms": "Si2–F4", "group": "F", "length_ang": 1.609, "bond_order": 0.62, "charge": -0.59, "hydrogen_bonds_accepted": 0, "angle_from_the_leaving_atom": 177}, {"atoms": "Si2–F6", "group": "F", "length_ang": 1.602, "bond_order": 0.64, "charge": -0.57, "hydrogen_bonds_accepted": 0, "angle_from_the_leaving_atom": 81}], "other_changing_bonds": [{"atoms": "Si5–H11", "length_ang": 2.55, "bond_order": 0.08}, {"atoms": "O7–H19", "length_ang": 1.055, "bond_order": 0.6}, {"atoms": "O9–H19", "length_ang": 1.454, "bond_order": 0.23}], "other_imaginary_modes_counted_as_real_per_cm": ["22i"]}, {"point": "the products' complex", "molecules": "SiH₂O₂F₂ + SiH₄ + 3 H₂O", "free_energy_at_25_C_kJ_per_mol": {"ωB97M-V": -115.9, "PBE0-D3(BJ)": -97.0, "r²SCAN-D4": -111.8, "LC-ωPBE-D3(BJ)": -100.4, "CCSD(T)": -116.1, "ωB97M-V in C-PCM": -116.4}, "energy_without_thermal_terms_by_ωB97M-V_kJ_per_mol": -160.8, "centre": "Si2", "centre's_charge": 2.05, "centre's_neighbours": [{"atoms": "Si2–Si5", "group": "SiH₄, which leaves", "length_ang": 4.072, "bond_order": 0, "charge": 0.57}, {"atoms": "Si2–O1", "group": "OH", "length_ang": 1.601, "bond_order": 0.82, "charge": -0.94, "hydrogen_bonds_accepted": 0}, {"atoms": "Si2–O3", "group": "OH", "length_ang": 1.6, "bond_order": 0.83, "charge": -0.94, "hydrogen_bonds_accepted": 0}, {"atoms": "Si2–F4", "group": "F", "length_ang": 1.607, "bond_order": 0.62, "charge": -0.59, "hydrogen_bonds_accepted": 0}, {"atoms": "Si2–F6", "group": "F", "length_ang": 1.605, "bond_order": 0.62, "charge": -0.59, "hydrogen_bonds_accepted": 0}], "imaginary_modes_counted_as_real_per_cm": ["14i"]}], "barrier": {"at_25_C_kJ_per_mol": {"ωB97M-V": 81.6, "PBE0-D3(BJ)": 82.9, "r²SCAN-D4": 76.5, "LC-ωPBE-D3(BJ)": 101.8, "CCSD(T)": 92.7, "ωB97M-V in C-PCM": 91.3}, "range_over_the_methods_kJ_per_mol": 25.3, "that_range_as_percent_of_ωB97M-V's_barrier": 31, "by_ωB97M-V_it_runs": "from the separate reactants to saddle 2", "its_parts_by_ωB97M-V_kJ_per_mol": {"energy_in_a_vacuum": 91.4, "the_continuum": -60.8, "zero_point_energy": 3.5, "thermal_enthalpy": 0.1, "minus_T_times_entropy": 47.4}, "the_same_rise_by_the_structures'_B3LYP-D4_kJ_per_mol": 102.0}, "rates": [{"celsius": 25, "barrier_by_ωB97M-V_kJ_per_mol": 81.6, "log10_of_the_rate_per_second_with_1_mol_per_L_of_etchant": {"ωB97M-V": -1.5, "PBE0-D3(BJ)": -1.7, "r²SCAN-D4": -0.6, "LC-ωPBE-D3(BJ)": -5.0, "CCSD(T)": -3.4, "ωB97M-V in C-PCM": -3.2}, "log10_of_the_dilute_rate_constant_from_the_separate_reactants_by_ωB97M-V_L_per_mol_s": -1.5}, {"celsius": 80, "barrier_by_ωB97M-V_kJ_per_mol": 91.3, "log10_of_the_rate_per_second_with_1_mol_per_L_of_etchant": {"ωB97M-V": -0.6, "PBE0-D3(BJ)": -0.8, "r²SCAN-D4": 0.1, "LC-ωPBE-D3(BJ)": -3.6, "CCSD(T)": -2.3, "ωB97M-V in C-PCM": -2.1}}], "another_path": {"mechanism": "associative: the centre takes a new group, and the bond breaks afterwards", "points": ["the reactants' complex", "saddle 1", "intermediate 1", {"point": "saddle 3", "what": "Between the two ends of its descents, Si2–Si5 breaks.", "unstable_mode_per_cm": "143i", "that_mode_mostly_changes": ["Si2–Si5"], "free_energy_at_25_C_kJ_per_mol": {"ωB97M-V": 87.1, "PBE0-D3(BJ)": 87.4, "r²SCAN-D4": 79.5, "LC-ωPBE-D3(BJ)": 103.9, "CCSD(T)": 100.0, "ωB97M-V in C-PCM": 100.5}, "energy_without_thermal_terms_by_ωB97M-V_kJ_per_mol": 33.1, "centre": "Si2", "centre's_charge": 1.97, "centre's_neighbours": [{"atoms": "Si2–Si5", "group": "SiH₃, which leaves", "length_ang": 3.157, "bond_order": 0.23, "charge": -0.25}, {"atoms": "Si2–O1", "group": "OH", "length_ang": 1.627, "bond_order": 0.78, "charge": -0.9, "hydrogen_bonds_accepted": 0, "angle_from_the_leaving_atom": 85}, {"atoms": "Si2–O3", "group": "OH", "length_ang": 1.64, "bond_order": 0.73, "charge": -0.87, "hydrogen_bonds_accepted": 1, "angle_from_the_leaving_atom": 84}, {"atoms": "Si2–F4", "group": "F", "length_ang": 1.62, "bond_order": 0.6, "charge": -0.6, "hydrogen_bonds_accepted": 0, "angle_from_the_leaving_atom": 173}, {"atoms": "Si2–F6", "group": "F", "length_ang": 1.608, "bond_order": 0.62, "charge": -0.57, "hydrogen_bonds_accepted": 0, "angle_from_the_leaving_atom": 73}]}, {"point": "intermediate 2", "what": "an intermediate with the bond broken and a new group on the centre", "molecules": "SiH₂O₂F₂ + SiH₃⁻ + H₃O⁺ + 2 H₂O", "free_energy_at_25_C_kJ_per_mol": {"ωB97M-V": 65.1, "PBE0-D3(BJ)": 60.6, "r²SCAN-D4": 50.0, "LC-ωPBE-D3(BJ)": 82.0, "CCSD(T)": 74.2, "ωB97M-V in C-PCM": 76.4}, "energy_without_thermal_terms_by_ωB97M-V_kJ_per_mol": 15.4, "centre": "Si2", "centre's_charge": 2.06, "centre's_neighbours": [{"atoms": "Si2–Si5", "group": "SiH₃, which leaves", "length_ang": 4.3, "bond_order": 0, "charge": -0.22}, {"atoms": "Si2–O1", "group": "OH", "length_ang": 1.609, "bond_order": 0.81, "charge": -0.93, "hydrogen_bonds_accepted": 0, "angle_from_the_leaving_atom": 87}, {"atoms": "Si2–O3", "group": "OH", "length_ang": 1.609, "bond_order": 0.8, "charge": -0.92, "hydrogen_bonds_accepted": 1, "angle_from_the_leaving_atom": 39}, {"atoms": "Si2–F4", "group": "F", "length_ang": 1.601, "bond_order": 0.64, "charge": -0.58, "hydrogen_bonds_accepted": 0, "angle_from_the_leaving_atom": 100}, {"atoms": "Si2–F6", "group": "F", "length_ang": 1.602, "bond_order": 0.63, "charge": -0.58, "hydrogen_bonds_accepted": 0, "angle_from_the_leaving_atom": 145}]}, {"point": "saddle 4", "what": "Between the two ends of its descents, H11 moves from O3 to Si5.", "unstable_mode_per_cm": "441i", "that_mode_mostly_changes": ["Si5–H11", "O3–H11"], "free_energy_at_25_C_kJ_per_mol": {"ωB97M-V": 67.0, "PBE0-D3(BJ)": 63.7, "r²SCAN-D4": 52.1, "LC-ωPBE-D3(BJ)": 84.7, "CCSD(T)": 78.2, "ωB97M-V in C-PCM": 83.2}, "energy_without_thermal_terms_by_ωB97M-V_kJ_per_mol": 24.1, "centre": "Si2", "centre's_charge": 2.04, "centre's_neighbours": [{"atoms": "Si2–Si5", "group": "SiH₃, which leaves", "length_ang": 4.118, "bond_order": 0, "charge": -0.11}, {"atoms": "Si2–O1", "group": "OH", "length_ang": 1.622, "bond_order": 0.75, "charge": -0.9, "hydrogen_bonds_accepted": 1, "angle_from_the_leaving_atom": 80}, {"atoms": "Si2–O3", "group": "OH", "length_ang": 1.587, "bond_order": 0.9, "charge": -0.98, "hydrogen_bonds_accepted": 0, "angle_from_the_leaving_atom": 41}, {"atoms": "Si2–F4", "group": "F", "length_ang": 1.609, "bond_order": 0.62, "charge": -0.59, "hydrogen_bonds_accepted": 0, "angle_from_the_leaving_atom": 109}, {"atoms": "Si2–F6", "group": "F", "length_ang": 1.609, "bond_order": 0.62, "charge": -0.59, "hydrogen_bonds_accepted": 0, "angle_from_the_leaving_atom": 144}], "other_changing_bonds": [{"atoms": "O3–H11", "length_ang": 1.129, "bond_order": 0.49}, {"atoms": "Si5–H11", "length_ang": 1.967, "bond_order": 0.41}]}, "the products' complex"], "barrier_at_25_C_kJ_per_mol": {"ωB97M-V": 87.1, "PBE0-D3(BJ)": 87.4, "r²SCAN-D4": 79.5, "LC-ωPBE-D3(BJ)": 103.9, "CCSD(T)": 100.0, "ωB97M-V in C-PCM": 100.5}}, "other_minima": [{"point": "intermediate 3", "what": "an adduct", "molecules": "Si₂H₆O₂F₂ + 3 H₂O", "free_energy_at_25_C_kJ_per_mol": {"ωB97M-V": 12.4, "PBE0-D3(BJ)": 16.7, "r²SCAN-D4": 12.0, "LC-ωPBE-D3(BJ)": 16.1, "CCSD(T)": 16.0, "ωB97M-V in C-PCM": 14.3}, "energy_without_thermal_terms_by_ωB97M-V_kJ_per_mol": -45.8, "centre": "Si2", "centre's_charge": 1.6, "centre's_neighbours": [{"atoms": "Si2–Si5", "group": "SiH₃, which leaves", "length_ang": 2.345, "bond_order": 0.9, "charge": 0.29}, {"atoms": "Si2–O1", "group": "OH₂", "length_ang": 1.907, "bond_order": 0.4, "charge": -0.73, "hydrogen_bonds_accepted": 0, "angle_from_the_leaving_atom": 91}, {"atoms": "Si2–O3", "group": "OH", "length_ang": 1.675, "bond_order": 0.7, "charge": -0.88, "hydrogen_bonds_accepted": 1, "angle_from_the_leaving_atom": 124}, {"atoms": "Si2–F4", "group": "F", "length_ang": 1.708, "bond_order": 0.5, "charge": -0.64, "hydrogen_bonds_accepted": 0, "angle_from_the_leaving_atom": 90}, {"atoms": "Si2–F6", "group": "F", "length_ang": 1.64, "bond_order": 0.59, "charge": -0.6, "hydrogen_bonds_accepted": 0, "angle_from_the_leaving_atom": 121}]}], "net_reaction": {"about": "That bond's reaction with the neutral reagent, between separate molecules in the continuum with no explicit water, each at 1 mol/L but for water, which is pure. Against eight measured equilibria, ωB97M-V's net reactions are 28 kJ/mol (109%) too favourable for the four in which HF replaces a borate's OH, and 6 (47%) off on average for the rest. Against the NBS tables (Wagman et al., J. Phys. Chem. Ref. Data 11, Suppl. 2, 1982), ωB97M-V in SMD hydrates a lone HF 14 kJ/mol (43%) too weakly, and a water 4 kJ/mol (16%) too strongly, which by itself makes the side with HF too high.", "smiles": "F + O[Si](O)(F)[SiH3] >> O[Si](O)(F)F + [SiH4]", "free_energy_at_25_C_kJ_per_mol": {"ωB97M-V": -156.8, "PBE0-D3(BJ)": -136.9, "r²SCAN-D4": -155.6, "LC-ωPBE-D3(BJ)": -141.6, "CCSD(T)": -155.2, "ωB97M-V in C-PCM": -158.4}, "energy_without_thermal_terms_by_ωB97M-V_kJ_per_mol": -149.8}, "other_saddles_or_held_points": {"about": "These are the structures' own B3LYP-D4 energies, with no thermal terms, above the reactants' complex. None is on the paths above.", "list": [{"between": ["intermediate 3", "intermediate 1"], "is_a_saddle": true, "energy_kJ_per_mol": 17.7, "changing_bonds_ang": ["O–H 1.25", "O–H 1.17"]}, {"between": ["intermediate 3", "intermediate 2"], "is_a_saddle": true, "energy_kJ_per_mol": 99.9, "changing_bonds_ang": ["Si–Si 3.25", "O–H 1.40", "O–H 1.08"]}]}, "starts_in_the_search": 7970, "series": ["Si–SiH₃, with OH or F on the centre, in which what changes is the number of F groups on the centre", "Si(OH)₂F–SiH₃ with each etchant"], "structures_ang": {"the separate cluster": ["O 0.331 1.494 -1.264", "Si 0.464 0.542 0.054", "O 1.952 -0.144 0.024", "F 0.404 1.480 1.383", "Si -1.332 -0.949 0.129", "H 1.057 2.082 -1.532", "H 2.245 -0.704 0.761", "H -2.608 -0.197 0.234", "H -1.338 -1.775 -1.104", "H -1.175 -1.828 1.315"], "the reactants' complex": ["O 0.444 1.541 -1.491", "Si 1.237 1.227 -0.097", "O 0.210 1.079 1.167", "F 2.151 2.552 0.127", "Si 2.665 -0.621 -0.200", "F -1.902 0.249 -1.615", "O -1.273 -1.873 -0.816", "O -0.664 -1.523 1.706", "O -2.338 1.635 0.727", "H -0.418 1.086 -1.647", "H -0.739 1.396 1.063", "H 3.792 -0.338 -1.124", "H 1.899 -1.788 -0.710", "H 3.203 -0.944 1.146", "H -0.469 -2.161 -1.279", "H -1.604 -0.774 -1.243", "H -1.018 -1.786 0.161", "H 0.043 -2.102 2.030", "H -0.273 -0.621 1.682", "H -2.567 2.564 0.567", "H -2.380 1.204 -0.154"], "saddle 1": ["O 1.746 -1.497 2.422", "Si 1.386 -1.075 0.868", "O 1.713 0.502 0.452", "F 2.710 -1.741 0.146", "Si -0.394 -2.142 -0.197", "F -0.407 -0.124 1.894", "O -1.472 1.751 -1.581", "O -1.841 1.492 0.912", "O 1.116 1.256 -2.172", "H 1.085 -1.210 3.070", "H 1.134 1.156 0.873", "H -1.285 -1.152 -0.851", "H 0.078 -3.091 -1.243", "H -1.189 -2.916 0.792", "H -1.169 0.746 1.363", "H -1.666 1.587 -0.110", "H -2.029 1.113 -2.054", "H -0.536 1.538 -1.847", "H -1.669 2.357 1.322", "H 1.442 0.952 -1.295", "H 1.247 0.499 -2.764"], "intermediate 1": ["O 0.538 0.924 -1.092", "Si 0.419 -0.769 -0.928", "O 1.196 -1.396 0.437", "F 1.838 -0.981 -1.902", "Si -0.906 -2.080 -2.356", "F -1.006 -0.518 0.055", "O 0.369 2.256 1.112", "O -2.083 1.561 1.434", "O 1.522 0.427 2.479", "H 1.280 1.204 -1.650", "H 2.093 -1.712 0.252", "H -0.171 -2.706 -3.490", "H -2.001 -1.256 -2.945", "H -1.565 -3.181 -1.596", "H 1.027 0.169 3.273", "H -0.629 2.137 1.310", "H 0.473 1.818 0.192", "H -1.900 0.755 0.904", "H -2.739 2.065 0.927", "H 1.395 -0.314 1.833", "H 0.849 1.599 1.750"], "saddle 2": ["O -0.117 0.962 -1.295", "Si -0.601 -0.595 -1.239", "O 0.035 -1.641 -0.160", "F -2.098 -0.421 -0.675", "Si 2.507 -0.856 -2.238", "F -0.867 -1.219 -2.689", "O -1.792 0.921 2.502", "O -0.799 2.558 0.877", "O -0.413 -1.174 2.518", "H 0.794 1.114 -1.609", "H 0.978 -1.785 -0.421", "H 2.670 0.622 -2.597", "H 3.904 -1.081 -1.683", "H 2.713 -1.433 -3.628", "H -0.004 2.979 1.240", "H -1.366 1.601 1.821", "H -2.692 0.714 2.192", "H -0.501 2.069 0.075", "H -1.235 0.026 2.504", "H -0.233 -1.438 1.585", "H -0.883 -1.921 2.921"], "the products' complex": ["O -1.805 0.433 -0.807", "Si -2.451 -0.408 0.392", "O -1.607 -0.549 1.744", "F -3.877 0.196 0.822", "Si 0.604 -1.693 -1.974", "F -2.843 -1.842 -0.214", "O -0.194 2.435 -0.388", "O 2.171 1.245 0.384", "O 0.991 -0.739 1.904", "H -1.192 1.215 -0.628", "H 0.122 -2.128 -0.643", "H -0.516 -1.705 -2.945", "H 1.182 -0.331 -1.883", "H 1.656 -2.634 -2.436", "H 2.628 0.891 -0.397", "H -0.496 3.011 0.332", "H 0.671 2.070 -0.084", "H 2.829 1.798 0.835", "H -0.601 -0.619 1.774", "H 1.276 -0.612 2.821", "H 1.451 -0.034 1.389"], "saddle 3": ["O -0.859 -1.785 0.502", "Si -1.716 -0.416 0.701", "O -1.315 0.999 -0.023", "F -3.007 -0.789 -0.206", "Si 0.539 0.395 2.756", "F -2.433 -0.249 2.131", "O -0.818 0.897 -2.736", "O 2.145 -0.216 -0.251", "O 0.964 -0.831 -2.388", "H -0.007 -1.804 0.968", "H -0.532 1.426 0.366", "H -0.067 1.621 3.408", "H 0.330 -0.616 3.864", "H 2.009 0.703 2.981", "H 2.670 0.596 -0.341", "H -1.589 0.558 -3.220", "H -1.124 1.037 -1.810", "H 1.529 -0.042 0.504", "H 1.611 -0.809 -3.116", "H 0.213 -0.118 -2.587", "H 1.456 -0.558 -1.503"], "intermediate 2": ["O -1.044 -2.298 0.296", "Si -2.092 -1.155 -0.134", "O -1.444 0.254 -0.563", "F -3.026 -1.762 -1.284", "Si 1.076 0.483 -2.535", "F -3.120 -0.860 1.059", "O -0.787 2.004 1.444", "O 1.384 -1.114 0.487", "O 1.054 0.614 2.353", "H -0.104 -2.017 0.442", "H -0.568 0.274 -1.140", "H 1.261 1.946 -2.890", "H 2.530 0.043 -2.591", "H 0.622 -0.047 -3.882", "H 1.328 -0.624 -0.377", "H -1.127 1.458 0.693", "H -1.527 2.088 2.068", "H 2.223 -1.605 0.467", "H 1.853 1.161 2.466", "H 1.251 -0.085 1.625", "H 0.259 1.241 1.995"], "saddle 4": ["O -1.559 0.375 -0.262", "Si -2.201 -0.910 -1.015", "O -1.204 -1.835 -1.834", "F -2.992 -1.702 0.140", "Si 1.759 -2.038 -0.965", "F -3.392 -0.405 -1.971", "O 0.881 1.413 -0.758", "O -1.128 0.852 2.381", "O 1.039 1.879 1.781", "H -0.694 0.764 -0.557", "H -0.128 -1.945 -1.512", "H 2.763 -2.938 -1.657", "H 2.514 -0.717 -1.115", "H 2.107 -2.325 0.482", "H -1.461 0.636 1.474", "H 1.007 2.144 -1.386", "H 1.496 0.701 -1.035", "H -1.755 1.493 2.753", "H 1.071 1.740 0.771", "H 1.774 1.373 2.174", "H 0.104 1.446 2.110"], "intermediate 3": ["O 1.085 -0.088 0.247", "Si 0.059 -1.233 -0.880", "O -1.211 -1.068 0.199", "F -0.786 -2.340 -1.869", "Si 0.415 0.172 -2.723", "F 1.154 -2.382 -0.468", "O 1.433 -0.927 2.728", "O -2.181 1.373 1.091", "O 0.273 2.380 0.530", "H 0.804 0.883 0.322", "H -1.990 -1.598 -0.035", "H 1.077 1.461 -2.394", "H -0.887 0.471 -3.378", "H 1.265 -0.544 -3.714", "H 0.248 2.871 -0.305", "H 0.695 -1.496 3.000", "H 2.224 -1.479 2.839", "H -2.364 1.325 2.042", "H -1.877 0.469 0.841", "H -0.672 2.168 0.744", "H 1.236 -0.418 1.186"]}, "run_times": ["search by a learned potential (OrbMol-v2) plus a model of solvation, 2 runs (11 to 21 atoms): 238 to 1,109 s each on 16 vCPUs (AMD EPYC).", "convergence of saddles, with the descents to their ends, by B3LYP-D4 in C-PCM water, in PySCF, 7 runs (21 atoms): 274 to 760 s each on 8 vCPUs (AMD EPYC, Intel Xeon).", "relaxation of the lowest candidates by B3LYP-D4 in C-PCM water, in PySCF, 5 runs (21 atoms): 177 to 582 s each on 8 vCPUs (AMD EPYC, Intel Xeon).", "vibrations by B3LYP-D4 in C-PCM water, in PySCF, 9 runs (21 atoms): 323 to 502 s each on 16 vCPUs (AMD EPYC, Intel Xeon).", "def2-TZVPD single points in PySCF, in four functionals in SMD water, and in ωB97M-V also in C-PCM and a vacuum, 17 runs (2 to 21 atoms): 11 to 575 s each on 4 vCPUs (AMD EPYC, Intel Xeon).", "search by a learned potential (OrbMol-v2) plus a model of solvation, 4 runs (2 to 10 atoms): 11 to 263 s each on 4 vCPUs (AMD EPYC).", "relaxation of the lowest candidates by B3LYP-D4 in C-PCM water, in PySCF, 5 runs (2 to 11 atoms): 12 to 117 s each on 4 vCPUs (AMD EPYC).", "vibrations by B3LYP-D4 in C-PCM water, in PySCF, 5 runs (2 to 11 atoms): 7 to 159 s each on 4 vCPUs (AMD EPYC)."]}